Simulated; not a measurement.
{"formula": "Sr2Cu3O2Se2", "space_group": "I4/mmm", "property": "magnetic moments under pressure", "method": {"name": "r²SCAN, from cells of slightly less and more volume with the shape and atoms relaxed, at 0 K", "program": "dft", "known_error": "In our tests of r²SCAN on three strongly magnetic metals, the net moment's fall with pressure was within 12% of the measured one in two of them, but three times too small in YFe₂, and in 29 crystals whose d ln m/d ln V was 1 or more, another meta-GGA found no magnetic order in half, and typically differed by a factor of two in the rest."}, "caution": "The crystal's structure or ground state is in some doubt; see the notes after the results.", "values": {"log_moment_slope_with_log_volume": -2.05, "hydrostatic_bulk_modulus_GPa": 73.0}, "structure": {"cell": {"a": 3.968, "c": 19.05}, "sites": [["Sr", "4e", 0, 0, 0.4133], ["Cu", "2a", 0, 0, 0], ["Cu", "4d", 0, 0.5, 0.25], ["O", "4c", 0, 0.5, 0], ["Se", "4e", 0, 0, 0.1706]], "relaxed_in": "r²SCAN", "starting_structure": "a calculated one from the Alexandria database"}, "ground_state": {"method": "r²SCAN", "program": "dft", "energy_above_hull_meV_per_atom": 0, "magnetic_order": "antiferromagnetic"}, "notes_on_the_results": {"notes": ["With 2% less and more volume (steps of 0.02 in ln V), and the shape and atoms relaxed, in the same magnetic order, the pressure changes by +1.53 and −1.39 GPa, which is a bulk modulus of 73.0 GPa. Each 1% of volume changes a by 0.21% and c by 0.57%.", "The integral of the spin density's size, which is 0.06 μB per atom, changes by +3.88% when squeezed and by −4.34% when stretched, so d ln m/d ln V is −2.05.", "The remaining notes are on the crystal's structure and ground state.", "Only some starts reach its moments, and DFT often gives such a metal moments that the real one lacks, so this one's may not be real."]}, "run_times": {"this_property": ["r²SCAN relaxation in a fixed cell, 6 runs (18 atoms, 336 k-points, spin-polarised): from 29 s (1 step) to 2.0 min (4 steps) on 16 vCPUs, summing to 6.9 min."]}}